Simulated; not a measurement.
{"formula": "CeCdV2O8", "space_group": "I-4m2", "property": "effective masses", "method": {"name": "r²SCAN without spin–orbit coupling or phonons, as the bare bands' conductivity masses, averaged over each edge's carriers at 300 K", "program": "The DFT code and BoltzTraP2 26.3.1"}, "notes": ["A carrier's mass is the harmonic mean over directions.", "The distance to the next band is the least at one k-point, among the states within 0.1 eV of the edge.", "Values are capped at 50 mₑ. A heavier mass is only rough, and the interpolation's noise can make it far too light.", "Coordinates of k are in the reciprocal axes of the conventional cell.", "The remaining notes are on the crystal's structure and ground state.", "The gap in r²SCAN is typically 20 to 30% too narrow, by our tests."], "caution": "Some of these results are doubtful; see the notes after them.", "structure": {"cell": {"a": 7.124, "c": 6.382}, "sites": [["Ce", "2a", 0, 0, 0], ["Cd", "2c", 0, 0.5, 0.25], ["V", "2b", 0, 0, 0.5], ["V", "2d", 0, 0.5, 0.75], ["O", "8i", 0.1823, 0, 0.6748], ["O", "8i", 0.3103, 0, 0.0869]], "relaxed_in": "r²SCAN", "starting_structure": "a calculated one, made by putting other elements into a structure from the Materials Project or the Crystallography Open Database and relaxing it with the learned potential PET-OMat"}, "values": {"electron_mass_mₑ": 36, "electron_masses_by_direction_mₑ": {"in the ab plane": "over 50", "along c": 15}, "electron_density_of_states_mass_mₑ": 42, "effective_density_of_conduction_states_at_300_K_per_cm3": 6.7e+21, "conduction_bottom_at": "zone-boundary point k = (0.5, 0.5, 0.5)", "distance_to_the_next_conduction_band_eV": 0.0, "hole_mass_mₑ": 4.7, "hole_masses_by_direction_mₑ": {"in the ab plane": 4.0, "along c": 7.5}, "hole_density_of_states_mass_mₑ": 6.5, "effective_density_of_valence_states_at_300_K_per_cm3": 4.2e+20, "valence_top_at": "Γ", "distance_to_the_next_valence_band_eV": 0.11}, "ground_state": {"method": "r²SCAN", "program": "dft", "energy_above_hull_meV_per_atom": 0, "magnetic_order": "none"}, "notes_on_the_results": {"notes": ["Electrons, whose edge lies at the zone-boundary point k = (0.5, 0.5, 0.5): 110 mₑ in the ab plane and 15.3 along c, with a harmonic mean of 36.1. Their density-of-states mass, with all bands and valleys, is 41.5 mₑ. At the edge's own wavevector, the next band lies 0.05 eV higher. Among the states within 0.1 eV of the edge, that vertical distance falls to zero.", "HSE06 puts the conduction bottom near k = (0, 0, 0.23), so the electrons' masses may differ from these.", "The conduction band may be cerium's 4f, which r²SCAN misplaces."], "on_the_method": {"known_error": "We have no test on bands as narrow as its electrons' and holes', whose masses depend strongly on the functional, and whose real carriers often hop as small polarons."}}, "run_times": {"this_property": ["r²SCAN single point with band energies, 2 runs (12 atoms, 4×4×4 k-mesh): 8 s (bands at 1 k-point) and 15 s (bands at 40 k-points) on 4 vCPUs (AMD EPYC).", "r²SCAN single point with band energies, 3 runs (12 atoms, 4×4×4 k-mesh): from 13 s to 21 s (both of those: bands at 320 k-points) on 16 vCPUs (AMD EPYC), summing to 51 s.", "BoltzTraP2, band interpolation and Boltzmann transport (12 atoms, 11 bands, 218 irreducible k-points): 8 s on 4 vCPUs (Intel Xeon).", "Together these used 16 vCPU-minutes."]}}